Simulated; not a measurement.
{"formula": "C24H18Cl2N4O2", "space_group": "P-1", "property": "effective masses", "method": {"name": "r²SCAN+rVV10 without spin–orbit coupling or phonons, as the bare bands' conductivity masses, averaged over each edge's carriers at 300 K", "program": "The DFT code and BoltzTraP2 26.3.1", "known_error": "We have no test on crystals of molecules, whose masses depend strongly on the functional, and whose real carriers often hop as small polarons."}, "notes": ["A carrier's mass is the harmonic mean over directions.", "The distance to the next band is the least at one k-point, among the states within 0.1 eV of the edge.", "Values are capped at 50 mₑ. A heavier mass is only rough, and the interpolation's noise can make it far too light.", "Coordinates of k are in the reciprocal axes of the conventional cell."], "caution": "The crystal's structure or ground state is in some doubt; see the notes after the results.", "values": {"electron_mass_mₑ": 2.2, "electron_masses_by_direction_mₑ": {"at 11° from the normal to the ac plane": 0.9, "at 9° from a": 4.7, "at 2° from the normal to the ab plane": "over 50"}, "electron_density_of_states_mass_mₑ": 3.6, "effective_density_of_conduction_states_at_300_K_per_cm3": 1.7e+20, "conduction_bottom_at": "zone-boundary point k = (0, 0.5, 0.5)", "distance_to_the_next_conduction_band_eV": 0.69, "hole_mass_mₑ": 1.6, "hole_masses_by_direction_mₑ": {"at 12° from the normal to the ac plane": 0.66, "at 10° from a": 2.9, "at 2° from the normal to the ab plane": 29}, "hole_density_of_states_mass_mₑ": 2.5, "effective_density_of_valence_states_at_300_K_per_cm3": 9.9e+19, "valence_top_at": "zone-boundary point k = (0, 0.5, 0.5)", "distance_to_the_next_valence_band_eV": 0.29}, "structure": {"cell": {"a": 7.479, "b": 7.865, "c": 8.974, "alpha": 80.62, "beta": 78.4, "gamma": 75.11}, "sites": [["C", "2i", 0.0224, 0.0524, 0.1375], ["C", "2i", 0.031, 0.7335, 0.6945], ["C", "2i", 0.0786, 0.8231, 0.9638], ["C", "2i", 0.1042, 0.8711, 0.1038], ["C", "2i", 0.1313, 0.6054, 0.7886], ["C", "2i", 0.1558, 0.6478, 0.9286], ["C", "2i", 0.253, 0.5249, 0.0389], ["C", "2i", 0.2661, 0.5889, 0.1755], ["C", "2i", 0.3343, 0.3464, 0.0187], ["C", "2i", 0.3564, 0.4718, 0.2882], ["C", "2i", 0.422, 0.2344, 0.1313], ["C", "2i", 0.4322, 0.2967, 0.2665], ["H", "2i", 0.0051, 0.7103, 0.5859], ["H", "2i", 0.131, 0.0131, 0.3419], ["H", "2i", 0.1887, 0.4739, 0.7532], ["H", "2i", 0.279, 0.0131, 0.5301], ["H", "2i", 0.3282, 0.2956, 0.9148], ["H", "2i", 0.364, 0.5235, 0.3911], ["H", "2i", 0.3939, 0.8889, 0.4079], ["H", "2i", 0.4843, 0.0959, 0.1172], ["H", "2i", 0.5012, 0.2065, 0.3534], ["O", "2i", 0.2663, 0.9307, 0.4631], ["N", "2i", 0.0444, 0.1015, 0.2669], ["N", "2i", 0.1941, 0.7605, 0.2038], ["Cl", "2i", 0.3109, 0.1722, 0.6819]], "relaxed_in": "r²SCAN+rVV10", "starting_structure": "a measured one from the Crystallography Open Database"}, "ground_state": {"method": "r²SCAN+rVV10", "program": "dft", "energy_above_hull_meV_per_atom": 190, "magnetic_order": "none"}, "notes_on_the_results": {"notes": ["Electrons, whose edge lies at the zone-boundary point k = (0, 0.5, 0.5): 0.90 mₑ at 11° from the normal to the ac plane, 4.67 at 9° from a and 69 at 2° from the normal to the ab plane, with a harmonic mean of 2.24. Their density-of-states mass, with all bands and valleys, is 3.59 mₑ. At the edge's own wavevector, the next band lies 0.70 eV higher. Among the states within 0.1 eV of the edge, that vertical distance falls to about 0.69 eV.", "The remaining notes are on the crystal's structure and ground state.", "In our tests on crystals of molecules, so narrow a gap in r²SCAN+rVV10 was typically 25 to 40% narrower than HSE06's, which may itself be too narrow."]}, "run_times": {"this_property": ["r²SCAN+rVV10 single point with band energies, 5 runs (50 atoms, 3×3×3 k-mesh): from 19 s (bands at 272 k-points) to 57 s (bands at 320 k-points) on 16 vCPUs, summing to 2.8 min.", "BoltzTraP2, band interpolation and Boltzmann transport (50 atoms, 5 bands, 573 irreducible k-points): 5 s on 4 vCPUs (AMD EPYC).", "Together these used 45 vCPU-minutes."]}}